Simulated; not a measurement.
{"formula": "ScIrO4", "space_group": "P2_1/c", "property": "Bader charges", "method": {"name": "r²SCAN, with Bader's analysis of the density", "program": "our DFT code", "known_error": "In our tests on over 100 crystals, our DFT code's and VASP's mean charges of an element differed by 0.01 e in the median, and by about 0.3 e at most, in perchlorates, where our DFT code's match a calculation with all the electrons."}, "notes": ["Sites are numbered by element in the order of the structure's list, and are given only where an element's atoms differ by 0.05 e or more.", "A Bader charge is not an oxidation state: in a salt it's usually smaller, and in an alloy it also counts how the atoms share the space.", "Our own script averages the atoms' charges, and gives any maximum of the density on a bond between two like atoms of a non-metal or metalloid to those atoms.", "The values leave out spin–orbit coupling.", "The remaining notes are on the crystal's structure and ground state.", "The ground state's two gaps alone don't show whether spin–orbit coupling has inverted the bands.", "With spin–orbit coupling a gap in r²SCAN is usually too narrow, unless the bands are inverted, so it needn't be nearer the real one than the gap without.", "The magnetic orders were compared without spin–orbit coupling, which is strong on Ir, and can change which is lowest.", "r²SCAN can choose the wrong magnetic order, or give one to a crystal that really has none."], "caution": "The crystal's structure or ground state is in some doubt; see the notes after the results.", "values": {"mean_charges_e": {"Sc": 2.13, "Ir": 2.08, "O": -1.05}, "charges_of_unlike_sites_e": {"O1": -1.17, "O2": -1.13, "O3": -0.98, "O4": -0.93}, "mean_basin_volumes_Å3": {"Sc": 8.5, "Ir": 11.3, "O": 11.8}}, "structure": {"cell": {"a": 7.371, "b": 5.149, "c": 7.178, "beta": 100.23}, "sites": [["Sc", "4e", 0.1594, 0.241, 0.3578], ["Ir", "4e", 0.333, 0.7429, 0.1952], ["O", "4e", 0.0955, 0.5668, 0.1904], ["O", "4e", 0.2017, 0.0574, 0.1034], ["O", "4e", 0.3247, 0.5992, 0.9416], ["O", "4e", 0.4339, 0.0917, 0.8088]], "relaxed_in": "r²SCAN", "starting_structure": "a calculated one from the Alexandria database"}, "ground_state": {"method": "r²SCAN", "program": "our DFT code", "energy_above_hull_meV_per_atom": 29, "magnetic_order": "antiferromagnetic"}, "notes_on_the_results": {"notes": ["The remaining notes are on the crystal's structure and ground state.", "Without a U, the gap in r²SCAN of a compound with moments on an open d shell can be several times too narrow.", "By the formula's charges, its Ir has four 5d electrons, and in an octahedron spin–orbit coupling usually leaves such an ion with no moment (J = 0). So the real crystal may well have no moments on Ir, and no order of them. In our tests K₂OsBr₆ and Ba₂YIrO₆ kept their moments even with the coupling, though both are really non-magnetic (Warzanowski et al., doi:10.1103/PhysRevB.108.125120, 2023; and Hammerath et al., arXiv:1707.06027, 2017)."]}, "run_times": {"this_property": ["Our DFT code, r²SCAN single point with Bader charges (24 atoms, 144 k-points, spin-polarised): 87 s on 16 vCPUs (Intel Xeon)."]}}